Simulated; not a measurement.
{"formula": "NpH2Br8", "space_group": "C2/m", "property": "refractive index and optical absorption", "method": {"name": "r²SCAN+rVV10 by independent particles, moved to HSE06's gap, without excitons, local fields, phonons or spin–orbit coupling", "program": "dft", "known_error": "We have no test on magnets, and in our tests on 54 other crystals with direct gaps over 1.2 eV, it missed the refractive index measured below the gap by 3% on average."}, "notes": ["In a magnet one shift for all transitions is crude, and those within an ion's own shell, which colour many such crystals, are missing. With Np, spin–orbit coupling could lower the edge by anything from almost nothing to about 1.2 eV, and no value from this spectrum is corrected for that. If p, d or f levels of Np form a band edge, spin–orbit coupling mixes them, which can brighten a weak or forbidden transition, though not one that parity forbids. r²SCAN+rVV10 misplaces the f levels of Np, so the transitions from or to them are unreliable.", "Spin–orbit coupling, which is left out, splits a partly filled f shell, and may change the gap and this spectrum markedly.", "The onsets share the error of HSE06's gap. We have no test on such magnets, and in our tests on four magnetic dioxides of actinides HSE06 missed the measured gap by 0.3 eV on average.", "The remaining notes are on the crystal's structure and ground state.", "A partly filled 5f shell has several states in r²SCAN, and a calculation can end in one that is up to 0.1 eV per atom above the lowest, with another gap and another ranking of the magnetic orders.", "The ground state's moments on neptunium are the spins alone, without the orbital moments that spin–orbit coupling brings. The real moments on neptunium, and their order, may be quite different, or they may vanish.", "r²SCAN puts the filled 5f levels of neptunium too high and the empty ones too low, so the real gap may be much wider than r²SCAN's, as it was by 1.5 to 2 eV in our tests of three dioxides.", "r²SCAN+rVV10 can choose the wrong magnetic order, or give one to a crystal that really has none."], "caution": "The crystal's structure or ground state is in some doubt; see the notes after the results.", "values": {"refractive_index_at_long_wavelengths": 2.23, "electronic_permittivity": 4.99, "refractive_index_at_589_nm": 2.79, "refractive_index_at_589_nm_by_polarisation": {"at 15° from a": 2.15, "at 19° from b": 2.79, "at 14° from c": 3.35}, "birefringence_at_long_wavelengths": 0.056, "birefringence_at_589_nm": 1.2, "abbe_number": null, "onset_of_direct_absorption_at_1_per_μm_eV": 1.81, "onset_above_band_gap_eV": 0.15, "onset_of_direct_absorption_at_10_per_μm_eV": 1.96, "direct_absorption_at_589_nm_per_μm": 33, "efficiency_of_an_ideal_solar_cell_0.5_μm_thick_by_direct_absorption_percent": 24.3}, "structure": {"cell": {"a": 13.36, "b": 7.797, "c": 6.321, "beta": 89.69}, "sites": [["Np", "2a", 0, 0, 0], ["H", "4i", 0.2374, 0, 0.2989], ["Br", "4i", 0.1625, 0, 0.769], ["Br", "4i", 0.3442, 0, 0.2903], ["Br", "8j", 0.0784, 0.2373, 0.2413]], "relaxed_in": "r²SCAN+rVV10", "starting_structure": "a calculated one from the Open Quantum Materials Database"}, "ground_state": {"method": "r²SCAN+rVV10", "program": "dft", "energy_above_hull_meV_per_atom": 46, "magnetic_order": "antiferromagnetic"}, "notes_on_the_results": {"notes": ["Every transition is moved up by 0.55 eV, which makes the least direct gap 1.78 eV, as in HSE06. The band gap in HSE06 is 1.66 eV, and without phonons nothing is absorbed between the two.", "The transition across r²SCAN+rVV10's least direct gap is forbidden or nearly so: its Kane energy 2|p|²/m is under 0.01 eV. The first transition at that point whose mean Kane energy is 1 eV or more lies 2.47 eV higher.", "The polarisations' onsets lie close together: their spread, from where one reaches 1 per μm to where all do, is 0.06 eV.", "Up to 9 eV, the mean ε₂, smoothed by 0.1 eV, has 5 peaks, of which the lowest in energy and the most prominent are 7.2 at 2.1 eV, 3.1 at 3.2 eV, 4.9 at 4.4 eV and 2.6 at 7.2 eV.", "Light of 589 nm lies above the direct gap, so the index there is the real part of a complex one, which we haven't tested and which can change fast with the wavelength. The mean index doesn't rise from 656 nm to 486, where it is 3.18 and 1.58, so it has no Abbe number.", "Sunlight (AM1.5G) offers 23.6 mA/cm² above the band gap of 1.66 eV, of which a film 500 nm thick on a mirror, with no reflection at its front, absorbs 19.4 by direct transitions. With only the radiative loss of a perfect absorber with that gap, a film's efficiency would be 24.3%.", "The remaining notes are on the crystal's structure and ground state.", "The crystal's relaxation moved far from the starting structure."]}, "run_times": {"this_property": ["HSE06 single point with band energies (22 atoms, 12 k-points, bands at 8 k-points, spin-polarised): 9.4 min on 32 vCPUs (Intel Xeon).", "PBEsol+U single point, 4 runs (22 atoms, 6 k-points, spin-polarised): 46 to 67 s each on 4 vCPUs (Intel Xeon), summing to 3.8 min.", "PBEsol+U search for the lowest filling of the orbitals (22 atoms, 6 k-points, spin-polarised, light settings): 41 s on 4 vCPUs (Intel Xeon).", "HSE06 single point (22 atoms, 12 k-points, spin-polarised): 4.8 min on 32 vCPUs (Intel Xeon).", "r²SCAN+rVV10 single point with independent-particle optics, 2 runs (22 atoms, 64 k-points, spin-polarised): 2.4 min (1 k-point for the optics, 59 empty bands) and 25 min (139 empty bands, k·p interpolation between the k-points) on 16 vCPUs (Intel Xeon).", "Together these used 15 vCPU-hours."]}}